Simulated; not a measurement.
{"formula": "ZrO2", "space_group": "P2_1/c", "property": "Seebeck coefficient against doping and temperature", "of": {"carriers": "electrons"}, "method": {"name": "Boltzmann equation at a constant relaxation time, on HSE06's bands with spin–orbit coupling, as our own script fitted them to its levels and r²SCAN's", "program": "The DFT code and BoltzTraP2 26.3.1", "known_error": "In our only tests with gaps over 1 eV in r²SCAN, on three oxides and TiCoSb, whose gaps reach 2.2 eV, it fell short of all 14 measured coefficients, typically by a third."}, "notes": ["BoltzTraP2 interpolated the bands from 251 k-points that symmetry leaves distinct, and misses further points near the edges by about 1 meV.", "Each mass is that of one parabolic band with as many electrons and the same conductivity or Seebeck coefficient.", "The values without an axis are for grains of all orientations side by side. In so low a symmetry the axes are the conductivity's principal ones, which are found anew at each doping and temperature.", "While one sign of carrier conducts, the coefficient depends on how the relaxation time changes with energy, and not on its length. The second set of values has scattering in proportion to the density of states, which in doped crystals missed measurements by more, nearly always falling short, and sometimes had the wrong sign.", "Doping only moves the Fermi level in the static crystal's bands, which is crude at 10²¹ per cm³. Phonon drag and polarons are left out, and whether the crystal can be so doped or so heated isn't calculated.", "The remaining notes are on the crystal's structure and ground state.", "The gap in r²SCAN is typically 20 to 30% too narrow, by our tests."], "caution": "Some of these results are doubtful; see the notes after them.", "values": {"net_doping_per_cm3": [1e+18, 1e+19, 1e+20, 1e+21], "seebeck_coefficient_microvolt_per_K": {"300 K": [-602, -404, -213, -68], "600 K": [-692, -494, -299, -126], "900 K": [-747, -549, -352, -169]}, "seebeck_coefficient_with_scattering_by_density_of_states_microvolt_per_K": {"300 K": [-553, -355, -168, -37], "600 K": [-639, -441, -247, -81], "900 K": [-691, -493, -296, -116]}, "seebeck_coefficient_by_axis_microvolt_per_K": {"best conducting": {"300 K": [-604, -406, -214, -69], "600 K": [-693, -495, -299, -125], "900 K": [-745, -547, -350, -165]}, "second": {"300 K": [-591, -394, -203, -64], "600 K": [-682, -484, -288, -118], "900 K": [-736, -538, -341, -159]}, "third": {"300 K": [-641, -443, -248, -76], "600 K": [-727, -528, -331, -148], "900 K": [-786, -588, -390, -205]}}, "conductivity_over_relaxation_time_1e18_per_ohm_m_s": {"300 K": [0.017, 0.17, 1.7, 15], "600 K": [0.016, 0.16, 1.5, 14], "900 K": [0.014, 0.14, 1.4, 13]}, "conductivity_over_relaxation_time_by_axis_1e18_per_ohm_m_s": {"best conducting": {"300 K": [0.027, 0.27, 2.7, 24], "600 K": [0.025, 0.25, 2.5, 22], "900 K": [0.022, 0.22, 2.2, 21]}, "second": {"300 K": [0.02, 0.2, 2.0, 15], "600 K": [0.017, 0.17, 1.7, 14], "900 K": [0.015, 0.15, 1.4, 13]}, "third": {"300 K": [0.004, 0.04, 0.42, 5.3], "600 K": [0.0048, 0.048, 0.49, 5.2], "900 K": [0.0052, 0.052, 0.52, 5.4]}}, "fermi_level_above_the_conduction_band_bottom_eV": {"300 K": [-0.12, -0.06, 0.01, 0.14], "600 K": [-0.29, -0.17, -0.05, 0.12], "900 K": [-0.49, -0.31, -0.13, 0.09]}, "conductivity_mass_in_electron_masses": {"300 K": [1.6, 1.6, 1.7, 1.9], "600 K": [1.8, 1.8, 1.8, 2.0], "900 K": [2.0, 2.0, 2.0, 2.2]}, "seebeck_mass_in_electron_masses": {"300 K": [2.3, 2.3, 2.3, 2.3], "600 K": [2.3, 2.3, 2.3, 2.4], "900 K": [2.4, 2.4, 2.4, 2.4]}, "highest_power_factor_over_relaxation_time_1e10_W_per_m_K2_s": {"300 K": 8.7, "600 K": 22, "900 K": 37}, "doping_at_that_power_factor_per_cm3": {"300 K": 3e+20, "600 K": 8e+20, "900 K": 1e+21}, "seebeck_coefficient_at_that_power_factor_microvolt_per_K": {"300 K": -137, "600 K": -143, "900 K": -169}, "gap_of_these_bands_eV": 5.21}, "structure": {"cell": {"a": 5.154, "b": 5.226, "c": 5.331, "beta": 99.41}, "sites": [["Zr", "4e", 0.2239, 0.0421, 0.2903], ["O", "4e", 0.0503, 0.7573, 0.0222], ["O", "4e", 0.4311, 0.1671, 0.6554]], "relaxed_in": "r²SCAN", "starting_structure": "a calculated one from the Open Quantum Materials Database"}, "ground_state": {"method": "r²SCAN", "program": "dft", "energy_above_hull_meV_per_atom": 0, "magnetic_order": "none"}, "notes_on_the_results": {"notes": ["The bands are r²SCAN's, corrected by a fit to HSE06's own levels at 45 k-points. Near the edges the fit misses a point that is left out of it by about 2 meV, on average.", "The bands have a gap of 5.21 eV, against a gap of 4.16 eV in r²SCAN with spin–orbit coupling.", "Within 0.3 eV of their bottom, the conduction bands have minima at the zone-boundary point k = (0.5, 0, 0) (one valley) and at the zone-boundary point k = (0.5, 0, −0.5) (one valley, 0.27 eV higher). Here k is in the reciprocal axes of the conventional cell. Valleys with a barrier of under 15 meV between them count as one.", "The highest power factor is sought among the dopings of 10¹⁷ to 10²¹ per cm³ that give the coefficient the carriers' own sign, and leave the Fermi level within 0.5 eV of the gap. At 900 K it is still rising at one of those limits.", "The remaining notes are on the crystal's structure and ground state.", "The crystal's relaxation moved far from the starting structure."]}, "run_times": {"this_property": ["r²SCAN+SOC single point with band energies, 5 runs (12 atoms, 72 k-points): from 8 s (bands at 13 k-points) to 20 s (bands at 101 k-points) on 16 vCPUs (AMD EPYC), summing to 75 s.", "Gaussian-process model of a hybrid's correction to the bands, 3 runs: 1 to 2 s each on 4 vCPUs (AMD EPYC), summing to 5 s.", "HSE06+SOC single point with band energies, 2 runs (12 atoms, 36 k-points, light settings): 67 s (bands at 13 k-points) and 88 s (bands at 18 k-points) on 16 vCPUs (AMD EPYC).", "BoltzTraP2, band interpolation and Boltzmann transport (12 atoms, 11 bands, 251 irreducible k-points): 6 s on 4 vCPUs (AMD EPYC).", "BoltzTraP2, band interpolation and search for valleys (12 atoms, 11 bands, 251 irreducible k-points): 3 s on 4 vCPUs (AMD EPYC).", "Together these used 62 vCPU-minutes."]}}